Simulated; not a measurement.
{"formula": "Ta4VW5", "space_group": "P4/mmm", "property": "relaxed structure and formation energy", "method": {"name": "r²SCAN", "program": "dft", "known_error": "On alloys and other crystals with few anions or none in our tests, it missed measured formation enthalpies by 0.05 eV per atom and volumes by 1.5% on average. Its competing phases and elements may have used any of our builds. Put on one zero, their energies agreed within 0.13 meV per atom in nine of ten, but about one magnetic run in fifty ended in another state."}, "notes": ["A learned potential took the relaxation's first steps, and DFT finished it. No distortion of lower symmetry was looked for, except any that an order of spins or orbitals brings, so the crystal may be unstable against one.", "The values with spin–orbit coupling rest on a further run, with no atom moved. All the others leave it out.", "The hull is built from a list of measured and predicted phases of these elements, in the same method. Most of those were relaxed by a learned potential and then loosely by DFT, which in a few left the potential's cell as it was.", "In our tests the cohesive energies of 22 transition metals missed by 0.4 eV per atom on average, and a compound carries its elements' errors in proportion.", "The states at the Fermi level are averaged over about 0.1 eV.", "A label such as Ta1 counts that element's sites, in the structure's order.", "The formation energy is relative to bcc Ta, bcc V and bcc W.", "Our list of phases has no other structure of this formula, so none was compared."], "structure": {"cell": {"a": 3.197, "c": 16.006}, "sites": [["Ta", "2g", 0, 0, 0.1953], ["Ta", "2g", 0, 0, 0.3983], ["V", "1a", 0, 0, 0], ["W", "1d", 0.5, 0.5, 0.5], ["W", "2h", 0.5, 0.5, 0.0929], ["W", "2h", 0.5, 0.5, 0.2963]], "relaxed_in": "r²SCAN", "before_relaxation": {"source": "a calculated one from the Alexandria database", "space_group": "P4/mmm", "cell": {"a": 3.218, "c": 16.057}, "sites": [["Ta", "2g", 0, 0, 0.1952], ["Ta", "2g", 0, 0, 0.3981], ["V", "1a", 0, 0, 0], ["W", "1d", 0.5, 0.5, 0.5], ["W", "2h", 0.5, 0.5, 0.093], ["W", "2h", 0.5, 0.5, 0.2963]]}}, "values": {"formation_energy_eV_per_atom": -0.077, "energy_above_hull_meV_per_atom": 50, "cohesive_energy_eV_per_atom": 7.71, "band_gap_eV": 0.0, "states_at_fermi_level_per_eV_per_atom": 0.77, "unenhanced_sommerfeld_coefficient_mJ_per_K2_per_mol_of_atoms": 1.83, "density_g_per_cm3": 17.19, "volume_Å3_per_atom": 16.36, "magnetic_order": "none", "formation_energy_with_spin_orbit_eV_per_atom": -0.073, "band_gap_with_spin_orbit_eV": 0.0, "states_at_fermi_level_with_spin_orbit_per_eV_per_atom": 0.79, "dimensions_of_bonding": 3, "is_polar": false, "nearest_neighbours_Å": {"V–W": 2.71, "Ta–W": 2.78}, "neighbours": {"Ta1": "8 W (4 at 2.78 and 4 at 2.79 Å), 1 V at 3.13 Å and 5 Ta (4 at 3.20 and 1 at 3.25 Å)", "Ta2": "8 W at 2.79 Å and 6 Ta (4 at 3.20, 1 at 3.25 and 1 at 3.26 Å)", "V": "8 W at 2.71 Å, 2 Ta at 3.13 Å and 4 V at 3.20 Å", "W1": "8 Ta at 2.79 Å and 6 W (4 at 3.20 and 2 at 3.26 Å)", "W2": "4 V at 2.71 Å, 4 Ta at 2.79 Å and 6 W (1 at 2.98, 4 at 3.20 and 1 at 3.25 Å)", "W3": "8 Ta (4 at 2.78 and 4 at 2.79 Å) and 6 W (4 at 3.20, 1 at 3.25 and 1 at 3.26 Å)"}, "lowest_mixture_of_other_formulas": [{"formula": "Ta2W3", "space_group": "I4/mmm", "share_of_atoms": 0.5, "formation_energy_eV_per_atom": -0.117, "structure_is_from": "our own calculations"}, {"formula": "Ta4W5", "space_group": "P-3m1", "share_of_atoms": 0.3, "formation_energy_eV_per_atom": -0.113, "structure_is_by_analogy": true}, {"formula": "Ta2V3W", "space_group": "R-3m", "share_of_atoms": 0.2, "formation_energy_eV_per_atom": -0.171, "structure_is_from": "Alexandria"}], "energy_above_that_mixture_meV_per_atom": 50}, "notes_on_the_results": {"notes": ["No lower state came from starting with parallel or opposed spins."]}, "run_times": {"relaxation_and_ground_state": ["The learned potential PET-OMat, first guess at the structure, which DFT may not use (10 atoms): 9 s on 4 vCPUs (AMD EPYC).", "r²SCAN single point, 6 runs (10 atoms): from 10 s (50 k-points, spin-polarised) to 24 s (256 k-points, spin-polarised, light settings) on 4 vCPUs (AMD EPYC), summing to 1.8 min.", "r²SCAN single point, 4 runs (20 atoms, 128 k-points, spin-polarised, light settings): 11 to 15 s each on 16 vCPUs (AMD EPYC), summing to 50 s.", "r²SCAN relaxation, 2 runs (10 atoms): 7 s (256 k-points, 4 steps) and 11 s (512 k-points, 6 steps) on 16 vCPUs (AMD EPYC).", "r²SCAN single point with band energies (10 atoms, 288 k-points, bands at 162 k-points): 9 s on 16 vCPUs (AMD EPYC).", "r²SCAN single point with density of states (10 atoms, 162 k-points, 1,296-point k-mesh for the density of states): 22 s on 4 vCPUs (AMD EPYC).", "r²SCAN+SOC single point with density of states (10 atoms, 162 k-points, 1,296-point k-mesh for the density of states): 26 s on 16 vCPUs (AMD EPYC).", "Together these used 37 vCPU-minutes."]}}